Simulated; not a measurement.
{"formula": "Ca2Rh2Sb", "space_group": "C2/c", "property": "orbital make-up of the electronic states", "method": {"name": "r²SCAN, with Löwdin's projections of the states", "program": "our DFT code", "known_error": "In our tests on 61 crystals, our DFT code and VASP agreed within 0.05 eV on a centre and 1 point on a share nine times in ten, but another choice of orbitals often changes a share by 10 to 60% of itself, and typically moves a centre by 0.1 eV, or by 0.3 for an early metal's d and 0.7 for a metal's p."}, "notes": ["Our DFT code projects the states on free atoms' orbitals, made orthogonal by Löwdin's method, and our own script averages over energy, so counts and shares are approximate.", "A shell's centre is the mean energy of the middle 80% of its filled states, over all its element's atoms, and its marks are the means around their 10% and 90% points. Its count includes its share of the bonds, so a formally empty shell has one too.", "Energies are from the Fermi level, and states are counted down to −12 eV, or −17 for Sb 5s and Sb 5p. A shell may have gaps between its marks, so its centre is a mean and needn't be a level. Weight in a distant band can pull a mark far out, and the centre too.", "Densities of states are of both spins, and are converged to about 5%, except beside narrow peaks and in dips. Those at the Fermi level are averaged over about 0.1 eV, so beside a steep edge they take in its tail.", "The rest of the states lies in shells that aren't named, such as most elements' outer s, or in no orbital, as between the atoms. Most metals' empty p shells aren't projected on, so their neighbours' counts and shares take in part of that weight.", "The empty d shell of Ca is projected on for the shares, and not for the counts.", "The d shell of Ca is wide enough to take in part of the neighbours' states, so its weight at the Fermi level can be too high.", "These states are calculated without spin–orbit coupling, which would split Sb 5p."], "structure": {"cell": {"a": 9.945, "b": 5.697, "c": 7.935, "beta": 102.92}, "sites": [["Ca", "8f", 0.1478, 0.1426, 0.148], ["Rh", "8f", 0.1341, 0.3611, 0.5007], ["Sb", "4e", 0, 0.6284, 0.25]], "relaxed_in": "r²SCAN", "starting_structure": "a calculated one from the Open Quantum Materials Database"}, "values": {"filled_shells": {"Rh 4d": {"electrons_per_atom": 8.7, "centre_eV": -2.04, "lower_mark_eV": -3.7, "upper_mark_eV": -0.8}, "Sb 5s": {"electrons_per_atom": 1.7, "centre_eV": -10.07, "lower_mark_eV": -10.5, "upper_mark_eV": -5.0}, "Sb 5p": {"electrons_per_atom": 3.8, "centre_eV": -3.69, "lower_mark_eV": -4.9, "upper_mark_eV": -0.9}}, "states_at_the_fermi_level_per_eV_per_atom": 0.25, "mean_states_per_eV_per_atom_in_ranges_from_the_fermi_level": {"−1.5 to 0 eV": 0.86, "−0.3 to 0 eV": 0.43, "0 to 0.3 eV": 0.23, "0 to 1.5 eV": 0.49}, "shares_at_the_fermi_level_percent": {"Rh 4d": 40, "Ca 3d": 18, "Sb 5p": 16, "Sb 5s": 2, "the rest": 23}, "states_at_the_fermi_level_per_eV_per_atom_of_its_element": {"Ca 3d": 0.11, "Rh 4d": 0.25, "Sb 5s": 0.03, "Sb 5p": 0.2}}, "ground_state": {"method": "r²SCAN", "program": "our DFT code", "energy_above_hull_meV_per_atom": 48, "magnetic_order": "none"}, "notes_on_the_results": {"notes": ["Within 1.5 eV of the Fermi level the density of states, per eV and atom and averaged over about 0.1 eV, is highest (1.81) at the lower end of that range. Within 1.5 eV of the Fermi level it is lowest (0.20) at +0.10 eV."]}, "run_times": {"this_property": ["Our DFT code, r²SCAN single point with density of states, 2 runs (10 atoms, 320 k-points, 1,764-point k-mesh for the density of states): 45 to 57 s each on 16 vCPUs (AMD EPYC).", "Of these, the runs added for the analysis of the shells (methods run: r²SCAN) used 12 vCPU-minutes.", "Of these, the runs added for the analysis of the Fermi level (methods run: r²SCAN) used 15 vCPU-minutes.", "A calculation may also rest on runs that weren't added for it."]}}